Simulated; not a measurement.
{"formula": "Sr3GaN3", "space_group": "P6_3/m", "property": "effective masses", "method": {"name": "r²SCAN without spin–orbit coupling or phonons, as the bare bands' conductivity masses, averaged over each edge's carriers at 300 K", "program": "The DFT code and BoltzTraP2 26.3.1", "known_error": "In our tests against HSE06 with spin–orbit coupling, r²SCAN's mean masses were 8% off for the electrons of 12 semiconductors and 13% off for the holes of nine, which were mostly too light."}, "notes": ["A carrier's mass is the harmonic mean over directions.", "The distance to the next band is the least at one k-point, among the states within 0.1 eV of the edge."], "structure": {"cell": {"a": 7.569, "c": 5.408}, "sites": [["Sr", "6h", 0.358, 0.072, 0.25], ["Ga", "2c", "1/3", "2/3", 0.25], ["N", "6h", 0.0956, 0.693, 0.25]], "relaxed_in": "r²SCAN", "starting_structure": "a measured one from the Crystallography Open Database"}, "values": {"electron_mass_mₑ": 0.24, "electron_masses_by_direction_mₑ": {"in the ab plane": 0.2, "along c": 0.43}, "electron_density_of_states_mass_mₑ": 0.25, "effective_density_of_conduction_states_at_300_K_per_cm3": 3.1e+18, "conduction_bottom_at": "Γ", "distance_to_the_next_conduction_band_eV": 1.35, "hole_mass_mₑ": 1.9, "hole_masses_by_direction_mₑ": {"in the ab plane": 12, "along c": 0.69}, "hole_density_of_states_mass_mₑ": 5.4, "effective_density_of_valence_states_at_300_K_per_cm3": 3.1e+20, "valence_top_at": "K", "distance_to_the_next_valence_band_eV": 0.0}, "ground_state": {"method": "r²SCAN", "program": "dft", "energy_above_hull_meV_per_atom": 0, "magnetic_order": "none"}, "notes_on_the_results": {"notes": ["The remaining notes are on the crystal's structure and ground state.", "At its size, the gap in r²SCAN is typically 20 to 40% too narrow, by our tests, and can be under half the real one."]}, "run_times": {"this_property": ["r²SCAN single point with band energies, 2 runs (14 atoms, 96 k-points): 9 s (bands at 40 k-points) and 9 s (bands at 36 k-points) on 4 vCPUs (AMD EPYC).", "r²SCAN single point with band energies, 4 runs (14 atoms, 96 k-points): from 5 s (bands at 134 k-points) to 34 s (bands at 320 k-points) on 16 vCPUs, summing to 90 s.", "BoltzTraP2, band interpolation and Boltzmann transport (14 atoms, 11 bands, 420 irreducible k-points): 24 s on 4 vCPUs (Intel Xeon).", "Together these used 27 vCPU-minutes."]}}